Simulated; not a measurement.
{"formula": "Li2CO3", "space_group": "C2/c", "property": "an error bar on a formation energy", "method": {"name": "BEEF-vdW's ensemble, starting from the crystal as relaxed in r²SCAN", "program": "VASP 6.6.1", "settings": {"compare": "elements"}, "run_in": "BEEF-vdW", "as_run": ["Energies in BEEF-vdW, by VASP. Each spread is one standard deviation over its ensemble of functionals, with the structures and densities held.", "The crystal was relaxed again in BEEF-vdW, and its volume grew by 6.2%."], "by_quantity": ["formation energy: BEEF-vdW, with its ensemble's spread"], "in_general": "The crystal, its elements and competing phases are relaxed in BEEF-vdW, a trained functional with an ensemble of variants (Wellendorff et al., 2012). Of our 124 nonmagnetic compounds, 65% had a measured enthalpy within one spread. BEEF-vdW's formation enthalpies were 0.18 eV per atom too shallow for insulators, 0.12 for carbides, nitrides and borides, and about right for intermetallics. The spread misses errors that all variants share, as in NiO. VASP gives the energies, their parts, forces and stresses, and ASE makes the ensemble's members from the parts. Our own scripts step the structures to their minima, take differences between phases, and work out the members' spread and shares."}, "notes": ["Energies in BEEF-vdW, by VASP. Each spread is one standard deviation over its ensemble of functionals, with the structures and densities held.", "It wasn't set against any competing phase."], "structure": {"cell": {"a": 8.311, "b": 4.971, "c": 6.13, "beta": 114.1}, "sites": [["Li", "8f", 0.1971, 0.0522, 0.3369], ["C", "4e", 0, 0.5659, 0.25], ["O", "4e", 0, 0.8219, 0.25], ["O", "8f", 0.1468, 0.4352, 0.3136]], "relaxed_in": "r²SCAN", "starting_structure": "a measured one from the Crystallography Open Database"}, "values": {"formation_energy_in_BEEF-vdW_in_eV_per_atom": -1.95, "spread_of_the_formation_energy_over_BEEF-vdW's_ensemble_in_eV_per_atom": 0.166}, "notes_on_the_results": {"notes": ["The crystal was relaxed again in BEEF-vdW, and its volume grew by 6.2%.", "Formation energy: −1.950 eV per atom, with a spread of 0.166, from bcc Li (space group Im-3m), graphite (space group P6_3/mmc) and O₂ molecules."], "on_the_method": {"uncertainty_of_the_calculation": {"formation energy": "0.17 eV per atom"}}}, "run_times": {"this_calculation": ["VASP, BEEF-vdW single point, 2 runs (12 atoms): 17 s (45 k-points, light settings) and 81 s (180 k-points) on 16 vCPUs.", "The learned potential PET-OMat, finite-difference Hessian to precondition DFT's relaxation (12 atoms): 10 s on 4 vCPUs (Intel Xeon).", "VASP, BEEF-vdW relaxation (12 atoms, 45 k-points, 6 steps): 2.8 min on 16 vCPUs (AMD EPYC).", "VASP, BEEF-vdW single point with its error ensemble, 4 runs: from 11 s (1 atom, 18×18×18 k-mesh) to 4.4 min (2 atoms, 1 k-point, spin-polarised) on 16 vCPUs (AMD EPYC), summing to 6.5 min.", "Together these used 2.9 vCPU-hours."]}}